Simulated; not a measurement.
{"material": "amorphous Si₄₄H₃₃N₂₃ at 2.154 g/cm³", "family": "covalent amorphous films", "design": {"base": "Si", "second": "N", "second_percent": 23, "third": "H", "third_percent": 33, "fourth": null, "fourth_percent": 0, "packing": 90}, "nominal_atomic_percent": {"H": 33.0, "N": 23.0, "Si": 44.0}, "method": "One cell of this glass, which learned potentials quenched from the melt and DFT then relaxed. One cell's values scatter about the glass's. Springs hindered gas molecules from forming while it was hot, and where there is Si they also hinder any O from bonding to C or H. The density is an input. So fast a quench leaves far more dangling bonds than a real film has, and the composition may really crystallise or unmix. VASP then calculated the cells in r²SCAN+rVV10 at one k-point, without spin. A cell counts as relaxed if no force is over 0.15 eV/Å. A learned potential proposes how the ions follow a strain or a field, and directions in which it slides are pinned. That can leave one cell's modulus a fifth too high. The moduli are Voigt's averages, an upper bound. Neighbours are counted within 0.4 Å of the sum of their covalent radii but not across four-membered rings, and their means are over the atoms other than hydrogen. The mean bond length averages each kind of bond's median, and leaves out bonds to hydrogen. The formation energy is from the elements' crystals and molecules, whose runs had their own cutoff and k-meshes, with no correction. The electrons' responses are plain r²SCAN's. The spectrum is of independent electrons on a finer mesh, with the empty bands raised by HSE06's shift. The index is at 633 nm, from ε∞ in a finite field, with that spectrum's dispersion. A defect's absorption can pull a cell's index below √ε∞.", "check_against_measurements": {"summary": "Against measurements on deposited films, at their measured densities, this method's mean error, and its root-mean-square error in a change, were: Young's modulus 15% high and 31% (9 cases, and 4 with no value); index 31% high and 76% (10 cases, and 7 with no value); dielectric constant κ 4% low and 23% (13 cases, and 1 with no value). Over amorphous materials of all sorts, they were 1% high and 2% for 50 bond lengths, and 1% high and 13% for 53 coordination numbers. The index did no better than predicting no change. No formation energy or thermal conductivity was compared.", "properties": {"Young's modulus": {"bar": "missed, with an error in a change of 31%, against a bar of 22% and 143% for predicting no change", "least_change_taken_as_resolved": "37%"}, "dielectric constant κ": {"bar": "missed, with an error in a change of 23%, against a bar of 15% and 40% for predicting no change", "least_change_taken_as_resolved": "27%"}, "mean bond length": {"bar": "missed, with an error in a change of 2.7% among films, against a bar of 2% and 22% for predicting no change", "least_change_taken_as_resolved": "4%"}, "mean coordination number": {"bar": "missed, with an error in a change of 13% (15% among films), against a bar of 10% and 69% for predicting no change", "least_change_taken_as_resolved": "17%"}}, "failed": {"refractive index": "an error in a change of 76%, against a bar of 3.5% and 18% for predicting no change"}}, "atoms_in_the_cell": {"H": 44, "N": 30, "Si": 58}, "density_g_per_cm3": 2.154, "youngs_modulus_gpa": 101.465, "mean_coordination": 3.636, "mean_bond_length_angstrom": 1.982, "formation_energy_ev_per_atom": -0.338, "pressure_gpa": -0.413, "bulk_modulus_gpa": 66.533, "shear_modulus_gpa": 40.722, "failures": [], "structure_from_the_learned_potential": {"cubic_cell_side_angstrom": 11.73, "positions_angstrom": {"H": [[1.567, 7.87, 5.91], [7.963, 3.917, 4.249], [5.208, 3.114, 1.205], [1.351, 3.34, 3.93], [1.628, 9.017, 10.783], [3.32, 2.033, 7.65], [11.518, 1.743, 3.346], [1.707, 1.695, 6.432], [9.053, 4.956, 10.26], [3.941, 5.582, 5.187], [3.646, 10.815, 9.554], [10.016, 1.278, 1.726], [6.166, 1.184, 7.356], [9.171, 8.832, 9.999], [11.49, 6.212, 4.284], [10.191, 7.879, 6.501], [3.237, 9.968, 3.419], [7.781, 5.978, 5.477], [1.133, 10.619, 0.629], [1.225, 4.643, 7.392], [4.448, 6.872, 0.159], [4.162, 11.317, 7.64], [7.632, 3.233, 10.64], [1.791, 5.261, 2.648], [3.133, 7.003, 2.113], [3.36, 3.994, 6.331], [6.834, 3.811, 6.238], [11.673, 10.098, 10.016], [3.479, 4.931, 0.925], [0.277, 6.759, 1.401], [9.271, 2.068, 5.019], [10.041, 6.937, 0.286], [5.688, 4.514, 10.486], [10.907, 9.47, 5.411], [3.161, 6.836, 4.401], [7.841, 2.926, 8.216], [7.598, 10.759, 8.854], [11.176, 8.141, 10.866], [4.955, 1.109, 9.263], [9.376, 4.321, 6.149], [1.272, 7.856, 3.297], [0.322, 0.652, 1.254], [8.471, 9.506, 5.434], [1.533, 11.14, 10.549]], "N": [[1.394, 4.659, 11.12], [1.32, 9.321, 8.005], [5.263, 3.606, 8.165], [2.095, 0.586, 3.217], [0.595, 0.265, 8.399], [3.594, 8.306, 9.385], [4.298, 2.327, 3.478], [0.956, 4.362, 8.337], [3.536, 5.505, 9.355], [1.13, 6.888, 9.487], [10.127, 9.946, 8.061], [9.985, 6.939, 8.877], [3.818, 9.132, 6.288], [8.638, 0.505, 6.984], [3.76, 6.573, 5.168], [1.585, 10.456, 5.363], [6.658, 1.29, 4.877], [3.564, 2.985, 10.526], [10.938, 2.456, 7.1], [4.122, 0.005, 5.114], [11.188, 0.356, 5.836], [2.18, 2.887, 1.49], [6.056, 7.14, 9.811], [0.994, 1.982, 10.742], [7.663, 5.45, 8.162], [11.371, 10.871, 3.316], [7.83, 8.25, 7.575], [5.276, 6.943, 7.481], [6.357, 10.58, 6.448], [6.212, 8.13, 5.188]], "Si": [[0.438, 1.213, 6.968], [7.383, 5.368, 0.738], [4.112, 9.9, 0.73], [9.619, 0.697, 10.558], [4.538, 4.11, 9.669], [1.2, 3.9, 2.563], [9.056, 11.31, 8.438], [5.643, 3.118, 2.633], [3.767, 1.277, 10.129], [4.62, 10.674, 6.405], [10.213, 5.96, 3.549], [11.215, 6.868, 10.107], [7.017, 0.468, 6.377], [0.036, 10.351, 8.574], [11.096, 2.546, 10.437], [6.07, 8.994, 1.644], [7.248, 9.128, 6.15], [4.401, 9.678, 10.131], [9.36, 10.759, 0.662], [11.047, 3.641, 8.367], [1.904, 8.371, 9.32], [4.741, 7.659, 6.009], [10.69, 4.33, 1.899], [1.814, 5.31, 9.555], [9.874, 1.421, 6.179], [7.354, 11.13, 1.871], [6.685, 7.659, 3.568], [4.876, 1.577, 4.947], [7.27, 1.482, 3.19], [4.497, 6.913, 9.045], [4.155, 0.478, 0.568], [9.291, 5.306, 8.816], [11.63, 10.674, 5.004], [0.582, 8.076, 2.002], [3.138, 1.681, 2.33], [9.056, 7.998, 3.136], [9.574, 8.263, 7.785], [1.901, 9.361, 0.676], [8.72, 4.952, 4.983], [6.027, 5.541, 2.653], [9.11, 2.458, 1.864], [1.593, 0.665, 9.8], [4.135, 6.138, 1.441], [6.845, 6.974, 8.229], [2.069, 9.161, 6.399], [10.598, 9.647, 2.333], [6.396, 0.453, 0.045], [6.896, 3.953, 7.709], [6.554, 7.287, 11.485], [2.769, 11.106, 4.247], [2.093, 3.122, 11.466], [0.42, 0.574, 2.714], [11.347, 4.779, 11.38], [8.311, 9.089, 11.17], [8.003, 2.085, 11.495], [8.765, 7.186, 0.988], [6.612, 10.399, 10.233], [4.235, 2.915, 6.887]]}}, "structure_relaxed_by_dft": {"cubic_cell_side_angstrom": 11.73, "positions_angstrom": {"H": [[1.624, 7.818, 5.914], [7.94, 3.923, 4.257], [5.184, 3.16, 1.215], [1.278, 3.355, 3.929], [1.526, 9.062, 10.677], [3.335, 2.054, 7.709], [11.5, 1.742, 3.323], [1.79, 1.699, 6.411], [9.07, 4.91, 10.22], [3.865, 5.567, 5.388], [3.522, 10.8, 9.718], [10.025, 1.266, 1.678], [6.217, 1.203, 7.348], [9.135, 8.806, 9.997], [11.461, 6.211, 4.246], [10.206, 7.807, 6.45], [3.385, 10.027, 3.491], [7.769, 5.987, 5.491], [1.061, 10.621, 0.542], [1.301, 4.527, 7.383], [4.326, 7.001, 0.29], [4.236, 11.28, 7.762], [7.577, 3.176, 10.571], [1.7, 5.272, 2.629], [3.064, 6.996, 2.272], [3.371, 4.04, 6.418], [6.807, 3.856, 6.242], [11.656, 10.111, 9.973], [3.405, 4.972, 0.965], [0.255, 6.721, 1.378], [9.378, 2.09, 4.87], [10.019, 6.971, 0.254], [5.701, 4.525, 10.559], [10.91, 9.435, 5.388], [3.189, 6.787, 4.45], [7.906, 2.961, 8.183], [7.787, 10.674, 8.563], [11.192, 8.102, 10.873], [4.971, 1.082, 9.319], [9.409, 4.355, 6.128], [1.184, 7.827, 3.329], [0.336, 0.646, 1.248], [8.512, 9.519, 5.421], [1.51, 11.146, 10.545]], "N": [[1.384, 4.654, 11.108], [1.375, 9.308, 7.993], [5.29, 3.606, 8.206], [2.092, 0.59, 3.247], [0.647, 0.273, 8.361], [3.591, 8.303, 9.489], [4.283, 2.339, 3.503], [0.993, 4.309, 8.333], [3.559, 5.502, 9.383], [1.135, 6.86, 9.45], [10.216, 9.924, 7.956], [9.989, 6.936, 8.861], [3.85, 9.146, 6.303], [8.72, 0.549, 6.869], [3.833, 6.557, 5.192], [1.6, 10.405, 5.335], [6.633, 1.326, 4.862], [3.567, 2.974, 10.54], [11.001, 2.465, 7.026], [4.087, 0.07, 5.232], [11.264, 0.36, 5.776], [2.147, 2.886, 1.501], [6.09, 7.169, 9.859], [1.003, 1.984, 10.71], [7.671, 5.472, 8.16], [11.371, 10.853, 3.288], [7.863, 8.257, 7.562], [5.29, 6.982, 7.533], [6.389, 10.612, 6.4], [6.239, 8.129, 5.218]], "Si": [[0.505, 1.212, 6.921], [7.332, 5.347, 0.706], [4.033, 9.905, 0.892], [9.587, 0.677, 10.48], [4.564, 4.113, 9.718], [1.135, 3.902, 2.552], [9.113, 11.277, 8.297], [5.615, 3.162, 2.646], [3.778, 1.262, 10.173], [4.647, 10.694, 6.475], [10.182, 5.971, 3.509], [11.234, 6.857, 10.075], [7.068, 0.496, 6.35], [0.087, 10.346, 8.529], [11.089, 2.518, 10.413], [6.043, 8.984, 1.689], [7.28, 9.152, 6.154], [4.326, 9.681, 10.288], [9.336, 10.76, 0.611], [11.071, 3.616, 8.329], [1.896, 8.37, 9.352], [4.771, 7.671, 6.044], [10.622, 4.321, 1.855], [1.831, 5.292, 9.539], [9.954, 1.453, 6.064], [7.353, 11.117, 1.893], [6.673, 7.654, 3.597], [4.854, 1.621, 4.994], [7.245, 1.501, 3.181], [4.516, 6.937, 9.105], [4.125, 0.466, 0.623], [9.301, 5.304, 8.79], [11.646, 10.638, 4.977], [0.552, 8.037, 1.997], [3.119, 1.694, 2.351], [9.022, 8.015, 3.091], [9.611, 8.249, 7.733], [1.882, 9.418, 0.793], [8.706, 4.968, 4.972], [5.991, 5.565, 2.643], [9.076, 2.421, 1.802], [1.609, 0.66, 9.786], [4.047, 6.176, 1.515], [6.868, 7.01, 8.261], [2.098, 9.13, 6.394], [10.578, 9.643, 2.293], [6.35, 0.372, 0.052], [6.912, 3.969, 7.719], [6.577, 7.372, 11.546], [2.799, 11.127, 4.29], [2.086, 3.121, 11.466], [0.421, 0.568, 2.715], [11.338, 4.738, 11.352], [8.219, 9.152, 11.1], [7.928, 2.03, 11.443], [8.744, 7.139, 0.968], [6.478, 10.423, 10.137], [4.242, 2.941, 6.943]]}}, "run_times": ["melt and quenches on learned NEPs in LAMMPS, and an anneal on PET-MAD-S 1.6, 6 runs (128 to 132 atoms): 6,730 to 8,401 s each on 4 vCPUs (AMD EPYC).", "r²SCAN+rVV10 relaxation in VASP, 6 runs (128 to 132 atoms): 716 to 2,628 s each on 16 vCPUs (AMD EPYC, Intel Xeon).", "r²SCAN response to a field in VASP, 4 runs (129 to 132 atoms): 1,563 to 2,623 s each on 16 vCPUs (AMD EPYC).", "r²SCAN+rVV10 force constants in VASP, 4 runs (129 to 132 atoms): 567 to 818 s each on 16 vCPUs (AMD EPYC, Intel Xeon).", "r²SCAN+rVV10 elastic constants in VASP, 6 runs (128 to 132 atoms): 946 to 2,854 s each on 16 vCPUs (AMD EPYC, Intel Xeon).", "HSE06 levels in VASP, 4 runs (129 to 132 atoms): 140 to 211 s each on 16 vCPUs (AMD EPYC).", "r²SCAN optical spectrum in VASP, 4 runs (129 to 132 atoms): 392 to 1,068 s each on 16 vCPUs (AMD EPYC, Intel Xeon)."]}